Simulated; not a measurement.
{"formula": "Zn2SeS", "space_group": "P-4m2", "property": "point defect", "of": {"defect": "N on Se's site"}, "method": {"name": "HSE06 supercell at one k-point, with the atoms held where r²SCAN left them after a search in PBEsol, and corrected for its size", "program": "VASP 6.6.1, with our DFT code for the band gap and the permittivities, and pydefect 0.10.1 for the correction", "known_error": "Only two deep acceptors' levels were checked, which were 0.06 and 0.13 eV deeper than measured."}, "notes": ["Charges from +1 to −1 were calculated, in a supercell of 48 atoms whose images lie 10.3 Å apart. There, at one mean-value k-point, away from Γ, VASP relaxed nine defect structures with PBEsol, and then, with r²SCAN, the best at each charge that the defect held. A relaxation stops, often at its first step in the second functional, once it is predicted to gain under 4 meV more in the first or 8 meV in the second, and that gain is counted. One that runs out of steps may have up to 50 meV left. The size correction (after Kumagai and Oba) uses a static permittivity of 9.0.", "Only the nearest neighbours are listed, so longer bonds may be left out.", "The remaining notes are on the crystal's structure and ground state.", "The gap in r²SCAN is typically 20 to 30% too narrow, by our tests."], "caution": "Some of these results are doubtful; see the notes after them.", "structure": {"cell": {"a": 3.909, "c": 5.527}, "sites": [["Zn", "2g", 0, 0.5, 0.2629], ["Se", "1a", 0, 0, 0], ["S", "1c", 0.5, 0.5, 0.5]], "relaxed_in": "r²SCAN", "starting_structure": "a calculated one from the Materials Project"}, "values": {"host_band_gap_eV": 2.76, "stable_charges": [0, -1], "transition_levels": [{"charges": "0/-1", "above_valence_band_eV": 0.1, "below_conduction_band_eV": 2.66, "kind": "shallow acceptor"}]}, "ground_state": {"method": "r²SCAN", "program": "our DFT code", "energy_above_hull_meV_per_atom": 10, "magnetic_order": "none"}, "notes_on_the_results": {"notes": ["VASP then ran HSE06 on three of the defect's structures and on the perfect cell, with the atoms held. Those are the states that were stable in r²SCAN or might become so, and the hybrid hasn't tested any other charge. The valence-band top is the perfect cell's highest level, moved by r²SCAN's step from its k-point to the true top, and the gap of 2.8 eV is HSE06's by our DFT code.", "As the Fermi level rises through the gap, the defect's charge goes from 0 to −1. (0/−1) is shallow: no deeper state of its hole was found, and a hydrogen-like model with a calculated band mass of 0.59 free-electron masses binds it by roughly 0.098 eV. No positive state was found to be stable in the gap (though the crossing (+1/−1) lies only 0.02 eV inside the valence band).", "Counting from the valence-band top, the study from r²SCAN's energies, in the same gap, has (0/−1) shallow, about 0.098 eV from the valence-band top by a hydrogen-like model.", "At a charge of −1, it has 4 Zn at 1.97 Å, where Se had 4 Zn at 2.44 Å.", "In HSE06 some of the charge is in a band at a charge of 0, so that state is left out.", "These further numbers aren't settled. A state at a charge of 0 isn't counted, since some of the charge is in a band. If it is counted, then by HSE06's own states, at +1, 0 and −1, (0/−1) lies 0.24 eV above the valence-band top. The energy of so spread a hole depends on the cell. At its one k-point, the perfect crystal's highest filled level lies 0.10 eV below the valence-band top, and the hole gains up to 0.13 eV by exchange with itself.", "A shallow level's depth isn't the hybrid's own, since the model takes its mass and permittivity from the study in r²SCAN. HSE06 often makes so wide a gap too narrow, by a few tenths of an eV or, in the widest, by over 2 eV, so levels may lie further from one edge or both than is given, and one just inside the true gap may be missed."]}, "run_times": {"this_property": ["Our DFT code, r²SCAN single point (4 atoms, 96 k-points): 10 s on 4 vCPUs (AMD EPYC 7R43).", "Our DFT code, HSE06 single point (4 atoms, 108 k-points): 9 s on 16 vCPUs (Intel Xeon).", "Our DFT code, r²SCAN single point with band energies (4 atoms, 216 k-points, bands at 4 k-points): 4 s on 4 vCPUs (AMD EPYC 9R45).", "Our DFT code, r²SCAN DFPT Γ-point phonons, permittivity and Born charges with their ground state (4 atoms, 245 k-points, further k-points of its own for the field's response): 20 s on 4 vCPUs (AMD EPYC 9R45).", "pydefect, finite-size charge corrections, 10 runs: 2 to 3 s each on 4 vCPUs, summing to 21 s.", "Its runs, timed or not, include those on the perfect crystal, and the semilocal search for the defect's structures."]}}